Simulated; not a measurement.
{"formula": "Ag6AlSn", "space_group": "P4/mmm", "property": "electric field gradients and quadrupole couplings", "method": {"name": "r²SCAN", "program": "dft", "known_error": "In our tests on 74 crystals, 83 quadrupole couplings of various elements lay typically 10% from the measured ones, and within 25% four times in five, though small ones can be far off."}, "notes": ["The gradients are for atoms at rest. Vzz is the tensor's principal value of largest size. A coupling is the size of eQVzz/h, for the isotope's tabulated quadrupole moment Q (Stone, IAEA, INDC(NDS)-0833, 2021). A site's number counts its element's sites in the structure's order.", "Spin–orbit coupling is left out, which can move the gradients at and beside Sn. In our tests it moved some heavy elements' by next to nothing, and Bi's in Bi₂Se₃ by over half.", "The remaining notes are on the crystal's structure and ground state.", "r²SCAN puts grey tin, the reference for Sn, about 0.1 eV per atom too far below white tin, the metal (against the real difference in Mehl et al., arXiv:2010.07168). So a metal's formation energy can be about 0.1 eV too high for each Sn atom, as our fit to measured intermetallics also finds, with a wide scatter. That changes its energy above the hull only where elemental Sn is a competing phase."], "caution": "Some of these results are doubtful; see the notes after them.", "values": {"sites": {"Ag1": {"Vzz_1e21_V_per_m2": -3.38, "asymmetry": 0.0}, "Ag2": {"Vzz_1e21_V_per_m2": -1.62, "asymmetry": 0.0}, "Ag3": {"Vzz_1e21_V_per_m2": -3.02, "asymmetry": 0.07}, "Al": {"Vzz_1e21_V_per_m2": -0.13, "asymmetry": 0.0, "Vzz_axis": "along c", "isotope": "27Al", "quadrupole_coupling_size_MHz": 0.471, "highest_NQR_line_MHz": 0.141}, "Sn": {"Vzz_1e21_V_per_m2": 1.9, "asymmetry": 0.0}}}, "structure": {"cell": {"a": 4.133, "c": 8.303}, "sites": [["Ag", "1a", 0, 0, 0], ["Ag", "1b", 0, 0, 0.5], ["Ag", "4i", 0, 0.5, 0.2375], ["Al", "1c", 0.5, 0.5, 0], ["Sn", "1d", 0.5, 0.5, 0.5]], "relaxed_in": "r²SCAN", "starting_structure": "a calculated one from the Alexandria database"}, "ground_state": {"method": "r²SCAN", "program": "dft", "energy_above_hull_meV_per_atom": 56, "magnetic_order": "none"}, "notes_on_the_results": {"notes": ["At Al, a coarser mesh of k-points changes the gradient by 10%.", "By Löwdin's projections, Al's p orbital along the axis of Vzz holds 0.89 electrons, and the two across it 0.88 each on average. These counts move charge from anions to cations, so they compare only between sites with like neighbours, and to about 0.03 electron. In our tests an imbalance of under 0.2 electron followed the gradient poorly.", "At Ag1, Ag2, Ag3 and Sn, a coarser mesh of k-points may change the gradient by up to a quarter, or by 0.04 × 10²¹ V/m² where it is small."]}, "run_times": {"this_property": ["r²SCAN single point with electric field gradients (8 atoms, 2,744 k-points): 10 s on 16 vCPUs (AMD EPYC).", "r²SCAN single point with electric field gradients (8 atoms, 1,280 k-points): 20 s on 4 vCPUs (AMD EPYC).", "r²SCAN single point (8 atoms, 576 k-points): 16 s on 4 vCPUs (AMD EPYC).", "Together these used 5.1 vCPU-minutes."]}}